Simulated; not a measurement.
{"formula": "As2Te3", "space_group": "C2/m", "property": "relaxed structure and ground state", "method": {"name": "r²SCANh", "program": "dft", "in_general": "The crystal is relaxed with density functional theory in a plane-wave PAW code, using r²SCANh, a hybrid of r²SCAN with a tenth of exact exchange, with spin. DFT starts from a learned potential's guess (PET-MAD or PET-OMat) where that lies near the starting structure, and from the starting structure too where the guess goes far. A few collinear magnetic orders are tried wherever a moment survives, and the relaxation keeps the starting symmetry unless such an order lowers it. All this is at 0 K, for perfectly ordered crystals, without zero-point energy, spin–orbit coupling, a Hubbard U or long-range dispersion forces. Here r²SCAN relaxes each crystal first and searches its magnetic orders. r²SCANh then relaxes it again on a coarser k-mesh, and its energy is corrected to the usual mesh by the change that r²SCAN shows between the two. That leaves an error of about 2 meV per atom in an insulator, and up to 20 in a metal. Where both functionals give a crystal no moments and a gap of over 0.15 eV, and r²SCAN shows that the coarser mesh displaces its structure, that is corrected in the same way.", "caveats": ["Spin–orbit coupling, which is left out, may narrow this gap. In our tests on 257 tellurides, pooled over methods from PBE and r²SCAN to hybrids and G₀W₀, it took 0.2 eV off the gap in the median, and up to 0.6."]}, "structure": {"cell": {"a": 15.102, "b": 4.007, "c": 10.222, "beta": 93.38}, "sites": [["As", "4i", 0.1198, 0, 0.4298], ["As", "4i", 0.2916, 0, 0.8595], ["Te", "4i", 0.1334, 0, 0.9732], ["Te", "4i", 0.2753, 0, 0.3301], ["Te", "4i", 0.4595, 0, 0.7113]], "relaxed_in": "r²SCANh", "starting_structure": "a measured one from the Crystallography Open Database", "before_relaxation": {"space_group": "C2/m", "cell": {"a": 14.337, "b": 4.015, "c": 9.887, "beta": 95.06}, "sites": [["As", "4i", 0.1129, 0, 0.4404], ["As", "4i", 0.299, 0, 0.8592], ["Te", "4i", 0.1253, 0, 0.9637], ["Te", "4i", 0.278, 0, 0.3406], ["Te", "4i", 0.4711, 0, 0.7116]]}}, "values": {"volume_Å3_per_atom": 30.87, "density_g_per_cm3": 5.73, "formation_energy_eV_per_atom": 0.013, "band_gap_eV": 0.76, "least_direct_gap_eV": 0.96, "magnetic_order": "none"}, "measured": ["Measured at 300 K: a = 14.337 Å, b = 4.015 Å, c = 9.887 Å and β = 95.06° (Morin et al., Inorganic Chemistry 54, 9936, 2015; COD 9017478). The relaxed volume is 8.9% larger. In the measured cell, the relaxed fractional coordinates put every atom within 0.17 Å of its measured place."], "notes_on_the_results": {"notes": ["Relaxed As₂Te₃: space group C2/m, 10 atoms in the primitive cell, 30.87 Å³ per atom, 5.73 g/cm³", "Neighbours: As1 has 3 Te (1 at 2.61 and 2 at 2.71 Å). As2 has 6 Te at 2.72 to 3.03 Å. Te1 has 3 As (1 at 2.72 and 2 at 2.83 Å). Te2 has 3 As (1 at 2.61 and 2 at 2.92 Å). Te3 has 3 As (2 at 2.71 and 1 at 3.03 Å).", "The strongest bonds, judged by their lengths, form chains, and the shortest contact between those is As–Te at 3.48 Å.", "DFT ends in this structure both from the starting structure and from a learned potential's guess. Those two relaxations were in r²SCAN, from whose result r²SCANh went on.", "Formation energy: 0.013 eV per atom, from grey As (space group R-3m) and trigonal Te (space group P3_121).", "Magnetism: no moments.", "r²SCAN had relaxed the crystal to 30.81 Å³ per atom.", "Band gap (r²SCANh): 0.76 eV, indirect, from a point near k = (0.17, 0.17, 0.04) to a point near k = (0.03, 0, 0.34). The least direct gap is 0.96 eV, at a point near k = (0.03, 0, 0.34). Spin–orbit coupling, which is left out, may narrow this gap. In our tests on 257 tellurides, pooled over methods from PBE and r²SCAN to hybrids and G₀W₀, it took 0.2 eV off the gap in the median, and up to 0.6. On this structure r²SCAN's gap is 0.45 eV, and its least direct gap is 0.65 eV. Here k is in the reciprocal axes of the conventional cell."]}, "run_times": {"this_calculation": ["r²SCAN single point, 5 runs (10 atoms): from 5 s (36 k-points) to 16 s (192 k-points) on 4 vCPUs (AMD EPYC), summing to 48 s.", "r²SCAN single point (10 atoms, 192 k-points): 8 s on 16 vCPUs (AMD EPYC).", "r²SCAN relaxation, 3 runs (10 atoms): from 11 s (81 k-points, 10 steps) to 77 s (192 k-points, 9 steps) on 16 vCPUs, summing to 1.8 min.", "r²SCAN relaxation, 3 runs (10 atoms): from 13 s (36 k-points, 7 steps) to 15 s (36 k-points, 9 steps) on 4 vCPUs (AMD EPYC), summing to 42 s.", "r²SCANh relaxation (10 atoms, 36 k-points, 10 steps): 99 s on 16 vCPUs (AMD EPYC).", "r²SCANh single point, 2 runs (10 atoms): 19 s (36 k-points) and 21 s (60 k-points) on 16 vCPUs (AMD EPYC).", "r²SCAN single point with band energies, 2 runs (10 atoms, 80 k-points): 7 s (bands at 66 k-points) and 13 s (bands at 140 k-points) on 16 vCPUs (AMD EPYC).", "r²SCAN single point with band energies (10 atoms, 80 k-points, bands at 40 k-points): 12 s on 4 vCPUs (AMD EPYC).", "r²SCANh single point with band energies (10 atoms, 60 k-points, bands at 8 k-points): 97 s on 16 vCPUs (AMD EPYC).", "Together these used 1.8 vCPU-hours."]}}